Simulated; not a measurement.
{"formula": "Al2AsP", "space_group": "P-4m2", "property": "point defect", "of": {"defect": "As on Al's site"}, "method": {"name": "HSE06 supercell at one k-point, with the atoms held where r²SCAN left them after a search in PBEsol, and corrected for its size", "program": "VASP 6.6.1, with our DFT code for the band gap and the permittivities, and pydefect 0.10.1 for the correction"}, "notes": ["Charges from +2 to −2 were calculated, in a supercell of 48 atoms whose images lie 10.4 Å apart. There, at one mean-value k-point, away from Γ, VASP relaxed 19 defect structures with PBEsol, and then, with r²SCAN, the best at each charge that the defect held. A relaxation stops, often at its first step in the second functional, once it is predicted to gain under 4 meV more in the first or 8 meV in the second, and that gain is counted. One that runs out of steps may have up to 50 meV left. The size correction (after Kumagai and Oba) uses a static permittivity of 9.8 to 9.9 by axis.", "Only the nearest neighbours are listed, so longer bonds may be left out.", "The remaining notes are on the crystal's structure and ground state.", "The gap in r²SCAN is typically 20 to 30% too narrow, by our tests."], "caution": "Some of these results are doubtful; see the notes after them.", "structure": {"cell": {"a": 3.943, "c": 5.578}, "sites": [["Al", "2g", 0, 0.5, 0.2581], ["As", "1a", 0, 0, 0], ["P", "1c", 0.5, 0.5, 0.5]], "relaxed_in": "r²SCAN", "starting_structure": "a calculated one, made by putting other elements into a structure from the Materials Project or the Crystallography Open Database and relaxing it with the learned potential PET-OMat"}, "values": {"host_band_gap_eV": 1.92, "stable_charges": [2, 1, 0], "transition_levels": [{"charges": "+2/+1", "above_valence_band_eV": 0.76, "below_conduction_band_eV": 1.16}, {"charges": "+1/0", "above_valence_band_eV": 1.21, "below_conduction_band_eV": 0.71}]}, "ground_state": {"method": "r²SCAN", "program": "our DFT code", "energy_above_hull_meV_per_atom": 7, "magnetic_order": "none"}, "notes_on_the_results": {"notes": ["VASP then ran HSE06 on three of the defect's structures and on the perfect cell, with the atoms held. Those are the states that were stable in r²SCAN or might become so, and the hybrid hasn't tested any other charge. The valence-band top is the perfect cell's highest level, moved by r²SCAN's step from its k-point to the true top, and the gap of 1.9 eV is HSE06's by our DFT code.", "As the Fermi level rises through the gap, the defect's charge goes from +2 to +1, then 0. (+2/+1) lies 0.76 eV above the valence-band top and 1.16 eV below the conduction-band bottom. (+1/0) lies 1.21 eV above the valence-band top and 0.71 eV below the conduction-band bottom. No negative state was found to be stable in the gap.", "Counting from the valence-band top, the study from r²SCAN's energies, in the same gap, has (+2/+1) at 0.66 eV; (+1/0) at 1.17 eV.", "At a charge of +2, it has 2 P at 2.38 Å and 2 As at 2.46 Å, where Al had 2 P at 2.39 Å and 2 As at 2.44 Å. At a charge of +1, with one unpaired electron and 84% of the atoms' spin on two P and three As, it has 2 P at 2.46 Å and 2 As at 2.51 Å, where Al had 2 P at 2.39 Å and 2 As at 2.44 Å. At a charge of 0, it has 2 P at 2.54 Å and 2 As at 2.55 Å, where Al had 2 P at 2.39 Å and 2 As at 2.44 Å.", "Another form of this crystal is 3 meV per atom lower, so this one may be unstable to a distortion that this supercell can't hold."], "on_the_method": {"known_error": "This sort of defect wasn't checked systematically, but donors' levels deeper than 0.1 eV were 0.3 eV from measured ones on average, and anion vacancies' 0.5 eV."}}, "run_times": {"this_property": ["Our DFT code, r²SCAN single point (4 atoms, 96 k-points): 5 s on 4 vCPUs (AMD EPYC).", "Our DFT code, HSE06 single point (4 atoms, 108 k-points): 10 s on 16 vCPUs (AMD EPYC).", "Our DFT code, r²SCAN single point with band energies (4 atoms, 216 k-points, bands at 4 k-points): 6 s on 4 vCPUs (AMD EPYC).", "Our DFT code, r²SCAN DFPT Γ-point phonons, permittivity and Born charges with their ground state (4 atoms, 245 k-points, 700-point k-mesh for the density and further k-points of its own for the field's response): 57 s on 4 vCPUs (AMD EPYC).", "pydefect, finite-size charge corrections, 20 runs: 2 to 3 s each on 4 vCPUs, summing to 42 s.", "Its runs, timed or not, include those on the perfect crystal, and the semilocal search for the defect's structures."]}}